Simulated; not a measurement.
{"formula": "Hf3Zr3FeAl2", "space_group": "P-62m", "property": "relaxed structure and formation energy", "method": {"name": "r²SCAN", "program": "dft", "known_error": "On magnetic metals in our tests, it missed measured formation enthalpies by 0.08 eV per atom and volumes by 2% on average. Its competing phases and elements may have used any of our builds. Put on one zero, their energies agreed within 0.13 meV per atom in nine of ten, but about one magnetic run in fifty ended in another state."}, "notes": ["A learned potential took the relaxation's first steps, and DFT finished it. No distortion of lower symmetry was looked for, except any that an order of spins or orbitals brings, so the crystal may be unstable against one.", "The values with spin–orbit coupling rest on a further run, with no atom moved and the spins started along c. All the others leave it out.", "The hull is built from a list of measured and predicted phases of these elements, in the same method. Most of those were relaxed by a learned potential and then loosely by DFT, which in a few left the potential's cell as it was.", "In our tests the cohesive energies of 22 transition metals missed by 0.4 eV per atom on average, and a compound carries its elements' errors in proportion.", "The states at the Fermi level are averaged over about 0.1 eV.", "Our list of phases has no other structure of this formula, so none was compared.", "r²SCAN puts the magnetic metals Cr, Fe and Co too low in energy beside many of their compounds, so one that has been made can seem unstable, most of all where that element is among its competing phases. In our tests, the formation energies of CoSb, Co₂P, Zr₂Co, HfCo₂, FeGe, FeSi and Cr₃Si lay about 0.1 to 0.2 eV per atom above measured ones, but those of Pt's alloys with Cr or Fe (CrPt₃, FePt, FePt₃ and Fe₃Pt) lay about as far below.", "r²SCAN can give a metal moments that are too large, or that the real one lacks, and can choose the wrong order."], "structure": {"cell": {"a": 7.874, "c": 3.342}, "sites": [["Hf", "3f", 0.2492, 0, 0], ["Zr", "3g", 0.6037, 0, 0.5], ["Fe", "1b", 0, 0, 0.5], ["Al", "2c", "1/3", "2/3", 0]], "relaxed_in": "r²SCAN", "before_relaxation": {"source": "a calculated one from the Open Quantum Materials Database", "space_group": "P-62m", "cell": {"a": 7.892, "c": 3.31}, "sites": [["Hf", "3f", 0.2478, 0, 0], ["Zr", "3g", 0.602, 0, 0.5], ["Fe", "1b", 0, 0, 0.5], ["Al", "2c", "1/3", "2/3", 0]]}}, "values": {"formation_energy_eV_per_atom": -0.274, "energy_above_hull_meV_per_atom": 36, "cohesive_energy_eV_per_atom": 5.61, "band_gap_eV": 0.0, "states_at_fermi_level_per_eV_per_atom": 0.98, "unenhanced_sommerfeld_coefficient_mJ_per_K2_per_mol_of_atoms": 2.32, "density_g_per_cm3": 8.5, "volume_Å3_per_atom": 19.94, "magnetic_order": "antiferromagnetic", "kind_of_order_is_decided_in_this_method": true, "net_moment_μB_per_formula_unit": 0.0, "formation_energy_with_spin_orbit_eV_per_atom": -0.281, "band_gap_with_spin_orbit_eV": 0.0, "states_at_fermi_level_with_spin_orbit_per_eV_per_atom": 0.95, "dimensions_of_bonding": 3, "is_polar": false, "nearest_neighbours_Å": {"Hf–Fe": 2.58, "Zr–Al": 2.94}, "neighbours": {"Hf": "2 Fe at 2.58 Å (81° apart), 2 Al at 3.01 Å, 6 Zr (4 at 3.20 and 2 at 3.25 Å) and 4 Hf (2 at 3.34 and 2 at 3.40 Å)", "Zr": "4 Al at 2.94 Å, 1 Fe at 3.12 Å, 6 Hf (4 at 3.20 and 2 at 3.25 Å) and 2 Zr at 3.34 Å", "Fe": "6 Hf at 2.58 Å and 3 Zr at 3.12 Å", "Al": "6 Zr at 2.94 Å and 3 Hf at 3.01 Å"}, "shortest_distances_of_other_pairs_Å": {"Fe–Fe": 3.34, "Al–Al": 3.34}, "lowest_mixture_of_other_formulas": [{"formula": "Zr4Al3", "space_group": "P6/mmm", "share_of_atoms": 0.518, "formation_energy_eV_per_atom": -0.512, "structure_is_from": "the Materials Project"}, {"formula": "Hf", "share_of_atoms": 0.259}, {"formula": "HfFe2", "space_group": "Fd-3m", "share_of_atoms": 0.167, "formation_energy_eV_per_atom": -0.256, "structure_is_from": "the Materials Project"}, {"formula": "HfZr2", "space_group": "P6/mmm", "share_of_atoms": 0.056, "formation_energy_eV_per_atom": -0.03, "structure_is_from": "OQMD"}], "energy_above_that_mixture_meV_per_atom": 36}, "notes_on_the_results": {"notes": ["The formation energy is relative to hcp Hf, ω-Zr (lower in r²SCAN than its usual form), ferromagnetic bcc Fe and fcc Al."]}, "run_times": {"relaxation_and_ground_state": ["The learned potential PET-OMat, first guess at the structure, which DFT may not use (9 atoms): 7 s on 4 vCPUs (AMD EPYC).", "r²SCAN single point, 10 runs (9 atoms): from 19 s (300 k-points, light settings) to 1.8 min (720 k-points, spin-polarised) on 4 vCPUs (AMD EPYC), summing to 7.2 min.", "r²SCAN single point, 9 runs (spin-polarised): from 24 s (18 atoms, 150 k-points, light settings) to 3.2 min (36 atoms, 144 k-points, light settings) on 16 vCPUs (AMD EPYC), summing to 10 min.", "r²SCAN relaxation, 4 runs (spin-polarised): from 23 s (9 atoms, 275 k-points, 5 steps) to 1.9 min (18 atoms, 360 k-points, 4 steps) on 16 vCPUs (AMD EPYC), summing to 3.4 min.", "r²SCAN single point, 2 runs (18 atoms, spin-polarised, light settings): 2.6 min (150 k-points) and 5.6 min (216 k-points) on 16 vCPUs (AMD EPYC).", "r²SCAN single point with band energies (18 atoms, 360 k-points, bands at 144 k-points, spin-polarised): 2.7 min on 16 vCPUs (AMD EPYC).", "r²SCAN single point with density of states (18 atoms, 72 k-points, 576-point k-mesh for the density of states, spin-polarised): 59 s on 16 vCPUs (AMD EPYC).", "r²SCAN+SOC single point with density of states (18 atoms, 72 k-points, 576-point k-mesh for the density of states): 2.6 min on 16 vCPUs (AMD EPYC).", "Together these used 8.0 vCPU-hours."]}}